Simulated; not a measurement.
{"formula": "La3Se4", "space_group": "I-43d", "property": "thermal expansion", "method": {"name": "the quasi-harmonic approximation to first order (Grüneisen's relation), by finite displacements in r²SCAN+rVV10", "program": "The DFT code for the forces and stresses, with our own scripts for the phonons and their sums", "known_error": "In our test of r²SCAN on 24 metals, mostly elements, the mean coefficient near 300 K was typically 10% from the measured one, and nine in ten were within 27%."}, "notes": ["The phonons are frozen waves at 3 special wavevectors, in supercells of up to 56 atoms, with the crystal pulled and pushed by up to 0.8%.", "The modes and the stiffness are kept as at 0 K, so above 300 K a real crystal's coefficient usually rises further than these do.", "The full quasi-harmonic approximation, which lets the crystal soften as it swells, is no surer than the first order. Here the full approximation takes each frequency as a straight line in the strain. In our test on seven cubic crystals, a fifth to a third of its rise over the first-order value came from that simplification.", "The listed modes are at the volume of 0 K, and their Grüneisen parameters are for pressure from all sides. A single mode's is less sure than a group's, above all at a low frequency.", "Left out are defects, melting and other changes of phase, and any anharmonicity beyond the modes' shift with strain.", "A mean coefficient is over the directions, and at one temperature unless a range is named. The bulk moduli are Reuss's bound. Those at 0 and 300 K are the static lattice's at those temperatures' volumes, so they have only the softening that comes from swelling. The modes are grouped by frequency, and their Grüneisen parameters are weighted by heat capacity. Those, the thermal pressures and any compliances are at the volume of 0 K with zero-point motion, and the mean coefficient is the thermal pressure over three times the modulus there.", "Wavevectors q are in the reciprocal axes of the conventional cell."], "caution": "Some of these results are doubtful; see the notes after them.", "structure": {"cell": {"a": 9.057}, "sites": [["La", "12a", 0.375, 0, 0.25], ["Se", "16c", 0.0752, 0.0752, 0.0752]], "relaxed_in": "r²SCAN+rVV10", "starting_structure": "a measured one from the Crystallography Open Database"}, "values": {"mean_linear_expansion_at_300_K_1e-6_per_K": 15.3, "mean_linear_expansion_by_temperature_1e-6_per_K": {"100 K": 12.6, "200 K": 14.7, "300 K": 15.3, "400 K": 15.5, "500 K": 15.6, "700 K": 15.8, "1000 K": 16.1, "1300 K": null}, "mean_linear_expansion_from_300_to_1000_K_1e-6_per_K": 15.8, "fully_quasi_harmonic_expansion_at_300_K_1e-6_per_K": 16.8, "electrons_part_of_expansion_1e-6_per_K": 0.2, "mean_gruneisen_parameter_at_300_K": 2.06, "mean_frequency_by_third_of_the_modes_cm-1": {"lowest": 70, "middle": 116, "highest": 155}, "gruneisen_parameter_by_third_of_the_modes": {"lowest": 2.5, "middle": 2.0, "highest": 1.8}, "part_of_mean_expansion_by_third_of_the_modes_1e-6_per_K": {"lowest": 6.1, "middle": 4.7, "highest": 4.3}, "thermal_pressure_at_300_K_MPa_per_K": 3.2, "zero_point_swelling_percent_of_volume": 0.36, "volume_at_300_K_Å3_per_atom": 26.92, "density_at_300_K_g_per_cm3": 6.46, "static_bulk_modulus_GPa": 70, "bulk_modulus_at_0_K_GPa": 69, "bulk_modulus_at_300_K_GPa": 66, "heat_capacity_at_constant_pressure_at_300_K_J_per_K_mol_atoms": 25.5, "specific_heat_at_300_K_J_per_g_K": 0.243, "electrons_part_of_heat_capacity_J_per_K_mol_atoms": 0.5, "calculated_wavevectors": [{"at": "q = (1/4, 1/4, 0)", "percent_of_zone": 25.0, "modes_as_cm-1_and_gruneisen_parameter": [[27, 2.1], [31, 2.8], [50, 2.5], [61, 3.8], [66, 4.0], [70, 3.3], [73, 2.8], [75, 3.4], [77, 3.0], [80, 2.5], [81, 2.3], [84, 1.1], [84, 2.5], [87, 1.6], [87, 1.4], [91, 1.4], [93, 1.5], [103, 1.9], [117, 2.1], [118, 2.0], [119, 1.9], [120, 2.2], [122, 1.9], [125, 2.0], [126, 1.9], [135, 2.0], [137, 2.1], [138, 2.1], [139, 2.1], [140, 2.1], [142, 1.9], [149, 1.7], [153, 1.6], [153, 1.8], [155, 1.8], [159, 1.8], [161, 1.6], [161, 1.9], [162, 1.7], [163, 1.7], [167, 1.6], [169, 1.5]]}, {"at": "q = (1/2, 1/4, 1/4)", "percent_of_zone": 50.0, "modes_as_cm-1_and_gruneisen_parameter": [[47, 2.0], [48, 2.7], [60, 2.7], [63, 2.9], [68, 3.7], [70, 2.8], [72, 2.5], [75, 2.1], [76, 2.2], [80, 2.5], [81, 2.2], [84, 1.6], [85, 1.9], [90, 1.8], [91, 1.4], [94, 1.8], [95, 2.1], [101, 2.1], [115, 2.0], [116, 1.9], [118, 2.0], [119, 2.1], [122, 2.0], [124, 1.9], [126, 2.1], [128, 2.0], [130, 2.0], [132, 2.0], [134, 2.1], [138, 2.2], [146, 1.8], [153, 1.7], [154, 1.8], [156, 1.6], [157, 1.7], [158, 1.8], [159, 1.9], [162, 1.8], [163, 1.8], [165, 1.7], [166, 1.7], [168, 1.6]]}, {"at": "q = (3/4, 1/4, 0)", "percent_of_zone": 25.0, "modes_as_cm-1_and_gruneisen_parameter": [[51, 2.8], [51, 2.8], [57, 2.5], [57, 2.5], [66, 2.8], [66, 2.8], [69, 2.5], [69, 2.5], [75, 2.1], [75, 2.1], [79, 1.9], [79, 1.9], [90, 2.0], [90, 2.0], [94, 1.9], [94, 1.9], [101, 1.9], [101, 1.9], [119, 1.9], [119, 1.9], [123, 1.9], [123, 1.9], [124, 2.0], [124, 2.0], [130, 2.0], [130, 2.0], [133, 2.0], [133, 2.0], [139, 2.1], [139, 2.1], [147, 1.9], [147, 1.9], [151, 1.8], [151, 1.8], [155, 1.8], [155, 1.8], [160, 1.8], [160, 1.8], [163, 1.7], [163, 1.7], [166, 1.6], [166, 1.6]]}]}, "measured": ["Measured: volume 26.56 Å³/atom (diffraction).", "Measured: volume 26.45 Å³/atom (diffraction)."], "ground_state": {"method": "r²SCAN+rVV10", "program": "dft", "energy_above_hull_meV_per_atom": 6, "magnetic_order": "none"}, "notes_on_the_results": {"notes": ["As a check, a set that samples the zone more coarsely (one special wavevector, in a supercell of 28 atoms) gives a mean coefficient of 15.2 × 10⁻⁶/K and a mean Grüneisen parameter of 2.05, both at 300 K. Both sets were chosen by the learned potentials PET-MAD and PET-OMat, which give 10.2 and 20.1 × 10⁻⁶/K for the mean coefficient at 300 K, on structures that the potentials relaxed and DFT didn't.", "By 1300 K its mean length has changed by over 1.7%, beyond which this first-order theory isn't trusted. At face value, and if the crystal stays solid, its mean coefficient is 16.3 × 10⁻⁶/K at 1300 K, which isn't counted as a result.", "In the coarser set of wavevectors, the Grüneisen parameters of the groups of modes differ by up to 0.10, and their mean frequencies by up to 2%.", "No mode at these wavevectors has a negative Grüneisen parameter.", "In DFT the crystal has no imaginary mode at the wavevectors that were calculated for these numbers, near the volume that zero-point motion gives it. The electrons are smeared by 0.25 eV, which can hide an instability that comes from states near the Fermi level. The crystal is stable throughout the zone in the learned potentials PET-MAD and PET-OMat, on structures that the potentials relaxed and DFT didn't.", "A separate calculation of its harmonic spectrum, by frozen waves, found no imaginary mode at its own wavevectors."]}, "run_times": {"this_property": ["The learned potential PET-MAD, relaxation, and quasi-harmonic phonons in supercells (14-atom unit cell): 1.8 min on 4 vCPUs (AMD EPYC).", "The learned potential PET-OMat, relaxation, and quasi-harmonic phonons in supercells (14-atom unit cell): 85 s on 4 vCPUs (AMD EPYC).", "r²SCAN+rVV10 single point, 73 runs: from 9 s (14 atoms, 5×5×5 k-mesh) to 4.1 min (56 atoms, 36 k-points) on 16 vCPUs, summing to 2.3 h.", "r²SCAN+rVV10 single point, 12 runs: from 18 s (14 atoms, 5×5×5 k-mesh) to 4.3 min (28 atoms, 48 k-points) on 4 vCPUs, summing to 23 min.", "r²SCAN+rVV10 single point, 31 runs: from 3 s (14 atoms, 5×5×5 k-mesh) to 7 s (56 atoms, 36 k-points) on one H100 GPU, summing to 3.0 min.", "Together these used 38 vCPU-hours and 3.0 min of an H100."]}}